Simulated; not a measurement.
{"formula": "SrRh2Si2", "space_group": "I4/mmm", "property": "orbital make-up of the electronic states", "method": {"name": "r²SCAN, with Löwdin's projections of the states", "program": "our DFT code", "known_error": "In our tests on 61 crystals, our DFT code and VASP agreed within 0.05 eV on a centre and 1 point on a share nine times in ten, but another choice of orbitals often changes a share by 10 to 60% of itself, and typically moves a centre by 0.1 eV, or by 0.3 for an early metal's d and 0.7 for a metal's p."}, "notes": ["Our DFT code projects the states on free atoms' orbitals, made orthogonal by Löwdin's method, and our own script averages over energy, so counts and shares are approximate.", "A shell's centre is the mean energy of the middle 80% of its filled states, over all its element's atoms, and its marks are the means around their 10% and 90% points. Its count includes its share of the bonds, so a formally empty shell has one too.", "Energies are from the Fermi level, and states are counted down to −12 eV, or −17 for Si 3p. A shell may have gaps between its marks, so its centre is a mean and needn't be a level. Weight in a distant band can pull a mark far out, and the centre too.", "Densities of states are of both spins, and are converged to about 5%, except beside narrow peaks and in dips. Those at the Fermi level are averaged over about 0.1 eV, so beside a steep edge they take in its tail.", "The rest of the states lies in shells that aren't named, such as most elements' outer s, or in no orbital, as between the atoms. Most metals' empty p shells aren't projected on, so their neighbours' counts and shares take in part of that weight.", "The empty d shell of Sr is projected on for the shares, and not for the counts.", "The d shell of Sr is wide enough to take in part of the neighbours' states, so its weight at the Fermi level can be too high."], "caution": "The crystal's structure or ground state is in some doubt; see the notes after the results.", "structure": {"cell": {"a": 4.117, "c": 10.608}, "sites": [["Sr", "2a", 0, 0, 0], ["Rh", "4d", 0, 0.5, 0.25], ["Si", "4e", 0, 0, 0.3632]], "relaxed_in": "r²SCAN", "starting_structure": "a calculated one, made by putting other elements into a structure from the Materials Project or the Crystallography Open Database and relaxing it with the learned potential PET-OMat"}, "values": {"filled_shells": {"Rh 4d": {"electrons_per_atom": 8.4, "centre_eV": -3.4, "lower_mark_eV": -5.5, "upper_mark_eV": -1.7}, "Si 3p": {"electrons_per_atom": 2.9, "centre_eV": -3.6, "lower_mark_eV": -5.7, "upper_mark_eV": -0.9}}, "states_at_the_fermi_level_per_eV_per_atom": 0.26, "mean_states_per_eV_per_atom_in_ranges_from_the_fermi_level": {"−1.5 to 0 eV": 0.34, "−0.3 to 0 eV": 0.25, "0 to 0.3 eV": 0.31, "0 to 1.5 eV": 0.52}, "shares_at_the_fermi_level_percent": {"Rh 4d": 35, "Si 3p": 32, "Sr 4d": 18, "the rest": 15}, "states_at_the_fermi_level_per_eV_per_atom_of_its_element": {"Sr 4d": 0.24, "Rh 4d": 0.23, "Si 3p": 0.21}}, "ground_state": {"method": "r²SCAN", "program": "our DFT code", "energy_above_hull_meV_per_atom": 0, "magnetic_order": "none"}, "notes_on_the_results": {"notes": ["Within 1.5 eV of the Fermi level the density of states, per eV and atom and averaged over about 0.1 eV, is highest (0.74) at +0.70 eV. Within 1.5 eV of the Fermi level it is lowest (0.25) at −0.20 eV.", "The remaining notes are on the crystal's structure and ground state.", "Learned potentials relaxed some other structures of this formula and put them higher, and DFT didn't calculate them, so one may still be lower."]}, "run_times": {"this_property": ["Our DFT code, r²SCAN single point with density of states, 2 runs (5 atoms, 9×9×9 k-mesh, 17×17×17 k-mesh for the density of states): 25 s each on 4 vCPUs (AMD EPYC).", "Of these, the runs added for the analysis of the shells (methods run: r²SCAN) used 1.7 vCPU-minutes.", "Of these, the runs added for the analysis of the Fermi level (methods run: r²SCAN) used 1.7 vCPU-minutes.", "A calculation may also rest on runs that weren't added for it."]}}